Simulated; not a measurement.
{"formula": "BN", "space_group": "F-43m", "property": "a dopant's or impurity's charge states, levels and formation energy", "of": {"defect": "Fe on B's site"}, "series": ["Guests on B's site in BN (F-43m)", "Fe on B's site in different crystals"], "results": {"r²SCAN": {"method": {"name": "r²SCAN supercell at one k-point, searched from several starting structures in PBEsol, corrected for its size, and set against HSE06's band edges, with the energies of the states that are stable or nearly so from a larger supercell of 280 atoms", "program": "VASP 6.6.1 for the supercells and the alignment of the band edges, and our DFT code for the host's permittivities, gap in HSE06 and competing phases, with our own scripts for the search, the relaxations and the size correction", "known_error": "As it's run here, against 45 measured levels of 3d metals on a site (19 in Si or Ge), this method was 0.21 eV off on average, or 17% of the gap (101% at worst), and mostly too high, where guessing mid-gap is 24% off. Any that it didn't find in the gap (8) count as at its edge. That missed our pass mark, since it often mistook the change from one guest to another. As it's run here, 30 levels of 3d metals were 0.19 eV from measured ones on average, or 22% of their mean depth, and mostly too high. Any that it didn't find in the gap (1) count as at its edge. The tests of the method as it's run here weren't blind: the calculation, and our rules for which values count, were refined after results on those cases had been seen, though nothing was fitted to them. With earlier builds and no larger supercell, a blind test passed our mark on 28 levels of Ti to Cu, nearly all in tetrahedral semiconductors, whose depths were 0.18 eV from measured ones on average (21% of the mean depth), though both in gaps of over 3.5 eV were 0.8 eV too high. Formation energies were checked only for 8 interstitial 3d metals in Si, and were 0.43 eV (16%) from measured ones on average, and mostly too low.", "formation_energies": "They are VASP's, all lowered by 0.15 eV, which is our DFT code's difference from it on single points at a charge of 0, each with its own elements. That is because VASP's PAW files here are lighter."}, "values": {"host_band_gap_in_HSE06_eV": 5.79, "stable_charges": [1, 0, -1, -2], "transition_levels": [{"charges": "+1/0", "above_valence_band_eV": 2.25, "below_conduction_band_eV": 3.54}, {"charges": "0/-1", "above_valence_band_eV": 3.57, "below_conduction_band_eV": 2.22}, {"charges": "-1/-2", "above_valence_band_eV": 5.75, "below_conduction_band_eV": 0.04}], "formation_energy_with_fermi_level_at_valence_band_top_eV": {"+2": 3.4, "+1": 3.17, "0": 5.42, "-1": 9.0, "-2": 14.75}, "formation_energy_with_fermi_level_in_mid_gap_eV": 5.42, "growth_for_these_energies": {"favours_the_defect": "most", "chemical_potentials_from_elements_at_0_K_eV": {"Fe": 0.0, "B": -1.6}, "in_equilibrium_with": ["elemental Fe", "N₂ gas at 1000 K and 1 bar"]}, "unpaired_electrons": {"+1": 0, "0": null, "-1": 4, "-2": 3}, "capture_of_a_carrier": {"charge_before": -1, "captures": "hole", "zero_phonon_line_eV": 3.57, "relaxation_energy_eV": 0.4, "mean_phonon_energy_meV": 138, "huang_rhys_factor": 2.9, "classical_barrier_to_nonradiative_capture_eV": 6.33, "emission_peak_if_radiative_eV": 3.18, "emission_width_at_300_K_eV": 0.55}}, "bader_charges": {"method": "Bader's partition of r²SCAN's density in our DFT code, on VASP's structures and spins, in units of e. They are usually much smaller than formal charges.", "by_the_cell's_charge": {"+1": {"guest": 1.33, "atom_that_it_replaces": 2.26, "nearest_neighbours": [{"element": "N", "count": 4, "mean_charge": -1.9, "in_the_perfect_crystal": -2.26}]}, "0": {"guest": 1.49, "atom_that_it_replaces": 2.26, "nearest_neighbours": [{"element": "N", "count": 4, "mean_charge": -2.11, "in_the_perfect_crystal": -2.26}]}, "−1": {"guest": 1.17, "atom_that_it_replaces": 2.26, "nearest_neighbours": [{"element": "N", "count": 4, "mean_charge": -2.21, "in_the_perfect_crystal": -2.26}]}, "−2": {"guest": 0.79, "atom_that_it_replaces": 2.26, "nearest_neighbours": [{"element": "N", "count": 4, "mean_charge": -2.27, "in_the_perfect_crystal": -2.26}]}}}, "second_code": {"method": "Our DFT code repeated the stable states in r²SCAN as single points on VASP's structures and spins, with its own PAW files and its own energies of the elements. It then searched each for a lower electronic state, with the spin free and the atoms held. The structures, the band edges, any change in a larger supercell and any hydrogen-like estimate are taken from the first calculation, so those aren't checked.", "levels_above_valence_band": {"(+1/0)": {"VASP_eV": 2.25, "dft_eV": 2.27, "difference_as_percent_of_the_gap": 0.3}, "(0/−1)": {"VASP_eV": 3.57, "dft_eV": 3.56, "difference_as_percent_of_the_gap": -0.3}, "(−1/−2)": {"VASP_eV": 5.75, "dft_eV": 5.75, "difference_as_percent_of_the_gap": -0.1}}, "formation_energy_from_the_elements_in_mid_gap": {"VASP_eV": 7.17, "dft_eV": 7.02, "difference_as_percent": -2.0}, "search_by_charge": {"+1": "It found no state more than 0.05 eV lower.", "0": "It found no state more than 0.05 eV lower.", "−1": "It found no state more than 0.05 eV lower.", "−2": "It found no state more than 0.05 eV lower."}}}, "HSE06": {"method": {"name": "HSE06 supercell at one k-point, with the atoms relaxed from where r²SCAN left them after a search in PBEsol, and also from where the other hybrid did, and corrected for its size, with r²SCAN's changes of energy in a larger supercell of 280 atoms", "program": "Our DFT code, after the semilocal runs in VASP 6.6.1, with our own scripts for the search, the relaxations and the size correction", "known_error": "As it's run here, against 45 measured levels of 3d metals on a site (19 in Si or Ge), this method was 0.18 eV off on average, or 16% of the gap (101% at worst), where guessing mid-gap is 24% off. Any that it didn't find in the gap (7) count as at its edge. That missed our pass mark, since it often mistook the change from one guest to another. As it's run here, 30 levels of 3d metals were 0.18 eV from measured ones on average, or 21% of their mean depth. Any that it didn't find in the gap (5) count as at its edge. The tests of the method as it's run here weren't blind: the calculation, and our rules for which values count, were refined after results on those cases had been seen, though nothing was fitted to them."}, "values": {"host_band_gap_eV": 5.79, "stable_charges": [1, 0, -1], "transition_levels": [{"charges": "+1/0", "above_valence_band_eV": 1.46, "below_conduction_band_eV": 4.33}, {"charges": "0/-1", "above_valence_band_eV": 3.23, "below_conduction_band_eV": 2.56}], "capture_of_a_carrier": {"charge_before": -1, "captures": "hole", "zero_phonon_line_eV": 3.23, "relaxation_energy_eV": 0.39, "mean_phonon_energy_meV": 145, "huang_rhys_factor": 2.7, "classical_barrier_to_nonradiative_capture_eV": 5.17, "emission_peak_if_radiative_eV": 2.84, "emission_width_at_300_K_eV": 0.56}}}, "DD-RSH-CAM": {"method": {"name": "DD-RSH-CAM supercell at one k-point, with the atoms relaxed from where r²SCAN left them after a search in PBEsol, and corrected for its size, with r²SCAN's changes of energy in a larger supercell of 280 atoms", "program": "Our DFT code, after the semilocal runs in VASP 6.6.1, with our own scripts for the search, the relaxations and the size correction", "known_error": "As it's run here, against 42 measured levels of 3d metals on a site (19 in Si or Ge), this method was 0.23 eV off on average, or 19% of the gap (89% at worst), where guessing mid-gap is 24% off. Any that it didn't find in the gap (7) count as at its edge. That missed our pass mark, since it often mistook the change from one guest to another. It gave no value for 3 more. As it's run here, 27 levels of 3d metals were 0.44 eV from measured ones on average, or 51% of their mean depth. We count that as a miss. Any that it didn't find in the gap (7) count as at its edge. It gave no value for 3 more, which may be the harder ones. The tests of the method as it's run here weren't blind: the calculation, and our rules for which values count, were refined after results on those cases had been seen, though nothing was fitted to them."}, "values": {"host_band_gap_eV": 6.54, "stable_charges": [2, 1, 0, -1], "transition_levels": [{"charges": "+2/+1", "above_valence_band_eV": 0.04, "below_conduction_band_eV": 6.5}, {"charges": "+1/0", "above_valence_band_eV": 0.19, "below_conduction_band_eV": 6.35}, {"charges": "0/-1", "above_valence_band_eV": 4.01, "below_conduction_band_eV": 2.53}], "capture_of_a_carrier": {"charge_before": -1, "captures": "hole", "zero_phonon_line_eV": 4.01, "relaxation_energy_eV": 0.44, "mean_phonon_energy_meV": 145, "huang_rhys_factor": 3.0, "classical_barrier_to_nonradiative_capture_eV": 7.24, "emission_peak_if_radiative_eV": 3.57, "emission_width_at_300_K_eV": 0.6}}}}, "agreement": "The functionals r²SCAN, HSE06 and DD-RSH-CAM agree that this defect can turn positive (a donor level) or negative (an acceptor level), but not on its charges: in r²SCAN it is stable at a charge of +1, 0, −1 and −2; in HSE06 at +1, 0 and −1; in DD-RSH-CAM at +2, +1, 0 and −1. A level counts here however deep it is, and needn't dope the crystal. Of the levels that can be compared, (+1/0) differs most: r²SCAN, HSE06 and DD-RSH-CAM put it 39%, 25% and 3% of the way up their gaps, and differ by 36% of the gap. These results aren't independent: the hybrids start from r²SCAN's structures and spins, or from each other's, and try no other charge, and r²SCAN takes HSE06's band edges. At a charge of +2 their spins differ, with a net moment of 1 μB in r²SCAN, 1 μB in HSE06 and 3 μB in DD-RSH-CAM.", "formation_energy_from_the_elements_in_mid_gap": {"about": "The guest comes from its element at 0 K, and any atom that it replaces returns to its own, so no compound limits their chemical potentials. The Fermi level is in the middle of HSE06's gap, and each method has its own lowest charge there. The elements have r²SCAN's structures and magnetic orders in each method, but for weak moments and moves worth under 0.05 eV, and any change that r²SCAN found in a larger supercell is added in each. Unless it's noted otherwise, the r²SCAN and rev-vdW-DF2 values are VASP's, shifted by our DFT code's difference from it on single points in r²SCAN. The HSE06 value comes from the same code and supercells as its levels, with no dispersion forces. The rev-vdW-DF2 value comes from single points in VASP on r²SCAN's structures and spins, at each charge within 0.5 eV of the lowest in r²SCAN. HSE06's and rev-vdW-DF2's formation energies haven't been checked against measurements. HSE06's value rests on elemental Fe, and a hybrid is poorly suited to a magnetic metal.", "r²SCAN": {"program": "VASP, shifted towards our DFT code", "charge": 0, "energy_eV": 7.02}, "HSE06": {"program": "our DFT code", "charge": 0, "energy_eV": 6.58, "by_charge_with_fermi_level_at_valence_band_top_eV": {"+1": 5.12, "0": 6.58, "−1": 9.81}}, "rev-vdW-DF2": {"program": "VASP, shifted towards our DFT code", "charge": 0, "energy_eV": 7.55}, "agreement": {"on_the_sign": "they agree", "spread_eV": 0.97, "spread_as_percent_of_the_mean_size": 14}}, "explaining_quantities": {"about": "These are for the first supercell, and the charges that came out stable, except those whose energy is only an estimate. Each functional relaxes from the last one's structure, and stops once it's predicted to gain under 8 meV more (16 in r²SCAN, after its first step), so distances may be a few hundredths of an Å off its own minimum, or still the last one's. One k-point can split bonds that should be equal, by as much as 6% for a soft centre in a narrow gap, and so a splitting of that size doesn't show a real distortion. A guest's move off its site may be false too. Orbitals are Kohn–Sham ones at the supercell's one k-point, which misses the band edges, and count from that functional's own valence-band top with no correction for the cell's charge, so they aren't transition levels. The nearest atoms needn't all be bonded.", "host_band_edges_on_r²SCAN's_structure_with_the_mean_potentials_aligned": {"r²SCAN": {"valence_band_top_eV": 0.0, "conduction_band_bottom_eV": 4.98}, "HSE06": {"valence_band_top_eV": -0.7, "conduction_band_bottom_eV": 5.09}}, "host_static_permittivity_in_r²SCAN_principal_values": [6.9, 6.9, 6.9], "r²SCAN": {"moments_and_shares": "within VASP's atomic spheres", "nearest_atoms_of_the_replaced_atom_Å": {"N": [1.56, 1.56, 1.56, 1.56]}, "by_charge": {"+1": {"no_atom_moved_in_this_functional": true, "nearest_atoms_Å": {"N": [1.74, 1.74, 1.74, 1.74]}, "guest_off_its_site_Å": 0.01, "largest_move_of_a_host_atom_Å": 0.18, "the_cell's_moment_μB": 0, "highest_filled_orbital": {"eV": -0.12, "percent_on_the_guest": 72}, "lowest_empty_orbital": {"eV": 2.21, "percent_on_the_guest": 69}}, "0": {"is_settled": false, "no_atom_moved_in_this_functional": true, "nearest_atoms_Å": {"N": [1.8, 1.8, 1.8, 1.8]}, "guest_off_its_site_Å": 0.01, "largest_move_of_a_host_atom_Å": 0.24, "the_cell's_moment_μB": 5, "moment_on_the_guest_μB": 3.76, "highest_filled_orbital": {"eV": 0.91, "percent_on_the_guest": 38}, "lowest_empty_orbital": {"eV": 2.43, "percent_on_the_guest": 90}}, "-1": {"nearest_atoms_Å": {"N": [1.83, 1.83, 1.83, 1.83]}, "guest_off_its_site_Å": 0.0, "largest_move_of_a_host_atom_Å": 0.27, "the_cell's_moment_μB": 4, "moment_on_the_guest_μB": 3.17, "highest_filled_orbital": {"eV": 3.19, "percent_on_the_guest": 91}, "lowest_empty_orbital": {"eV": 4.12, "percent_on_the_guest": 92}}, "-2": {"nearest_atoms_Å": {"N": [1.84, 1.84, 1.85, 1.85]}, "guest_off_its_site_Å": 0.02, "largest_move_of_a_host_atom_Å": 0.28, "the_cell's_moment_μB": 3, "moment_on_the_guest_μB": 2.23, "highest_filled_orbital": {"eV": 4.64, "percent_on_the_guest": 92}, "lowest_empty_orbital": {"eV": 5.72, "percent_on_the_guest": 29}}}}, "HSE06": {"moments_and_shares": "Hirshfeld's and Voronoi's, in our DFT code", "nearest_atoms_of_the_replaced_atom_Å": {"N": [1.56, 1.56, 1.56, 1.56]}, "by_charge": {"+1": {"nearest_atoms_Å": {"N": [1.73, 1.72, 1.73, 1.73]}, "guest_off_its_site_Å": 0.01, "largest_move_of_a_host_atom_Å": 0.17, "the_cell's_moment_μB": 0, "highest_filled_orbital": {"eV": -0.3, "percent_on_the_guest": 1}, "lowest_empty_orbital": {"eV": 3.34, "percent_on_the_guest": 53}}, "0": {"nearest_atoms_Å": {"N": [1.8, 1.8, 1.81, 1.81]}, "guest_off_its_site_Å": 0.0, "largest_move_of_a_host_atom_Å": 0.24, "the_cell's_moment_μB": 5, "moment_on_the_guest_μB": 3.8, "highest_filled_orbital": {"eV": 0.52, "percent_on_the_guest": 19}, "lowest_empty_orbital": {"eV": 3.98, "percent_on_the_guest": 81}}, "-1": {"nearest_atoms_Å": {"N": [1.82, 1.82, 1.82, 1.82]}, "guest_off_its_site_Å": 0.0, "largest_move_of_a_host_atom_Å": 0.26, "the_cell's_moment_μB": 4, "moment_on_the_guest_μB": 3.19, "highest_filled_orbital": {"eV": 2.26, "percent_on_the_guest": 82}, "lowest_empty_orbital": {"eV": 6.05, "percent_on_the_guest": 77}}}}, "DD-RSH-CAM": {"moments_and_shares": "Hirshfeld's and Voronoi's, in our DFT code", "nearest_atoms_of_the_replaced_atom_Å": {"N": [1.56, 1.56, 1.56, 1.56]}, "by_charge": {"+2": {"nearest_atoms_Å": {"N": [1.79, 1.79, 1.79, 1.79]}, "guest_off_its_site_Å": 0.01, "largest_move_of_a_host_atom_Å": 0.24, "the_cell's_moment_μB": 3, "moment_on_the_guest_μB": 3.66, "highest_filled_orbital": {"eV": -0.36, "percent_on_the_guest": 0}, "lowest_empty_orbital": {"eV": 1.16, "percent_on_the_guest": 14}}, "+1": {"nearest_atoms_Å": {"N": [1.72, 1.72, 1.73, 1.73]}, "guest_off_its_site_Å": 0.01, "largest_move_of_a_host_atom_Å": 0.16, "the_cell's_moment_μB": 0, "highest_filled_orbital": {"eV": -0.32, "percent_on_the_guest": 1}, "lowest_empty_orbital": {"eV": 4.39, "percent_on_the_guest": 52}}, "0": {"nearest_atoms_Å": {"N": [1.81, 1.81, 1.81, 1.81]}, "guest_off_its_site_Å": 0.0, "largest_move_of_a_host_atom_Å": 0.25, "the_cell's_moment_μB": 5, "moment_on_the_guest_μB": 4.05, "highest_filled_orbital": {"eV": 0.19, "percent_on_the_guest": 9}, "lowest_empty_orbital": {"eV": 5.8, "percent_on_the_guest": 76}}, "-1": {"nearest_atoms_Å": {"N": [1.83, 1.83, 1.83, 1.83]}, "guest_off_its_site_Å": 0.0, "largest_move_of_a_host_atom_Å": 0.27, "the_cell's_moment_μB": 4, "moment_on_the_guest_μB": 3.38, "highest_filled_orbital": {"eV": 1.76, "percent_on_the_guest": 82}, "lowest_empty_orbital": {"eV": 7.23, "percent_on_the_guest": 11}}}}}, "structure": {"host": {"relaxed_in": "r²SCAN", "relaxed_by": "our DFT code", "cell": {"a": 3.61}, "sites": [["B", "4a", 0, 0, 0], ["N", "4c", 0.25, 0.25, 0.25]], "starting_structure": "a measured one from the Crystallography Open Database"}, "defect_in_r²SCAN": {"supercell_vectors_Å": [[-7.219, 0.0, 7.219], [0.0, 7.219, 7.219], [-7.219, 7.219, 0.0]], "the_16_nearest_atoms_from_the_guest_by_charge_Å": {"+1": [["N", -1.01, -1.01, 0.99], ["N", 1.01, 1.01, 0.99], ["N", 1.0, -1.0, -1.02], ["N", -1.0, 1.0, -1.02], ["B", -1.84, 0.01, 1.83], ["B", 0.0, 1.84, 1.83], ["B", 1.84, 0.0, 1.83], ["B", 0.0, -1.84, 1.83], ["B", -1.84, -1.84, -0.02], ["B", -1.84, 1.84, -0.01], ["B", 1.84, -1.84, -0.01], ["B", 1.84, 1.84, -0.02], ["B", 0.0, -1.84, -1.85], ["B", -1.84, 0.0, -1.85], ["B", 1.84, 0.01, -1.85], ["B", 0.0, 1.84, -1.85]], "0, not settled": [["N", -1.04, -1.04, 1.03], ["N", 1.04, 1.04, 1.04], ["N", 1.04, -1.04, -1.05], ["N", -1.04, 1.04, -1.05], ["B", -1.84, -0.01, 1.83], ["B", 1.84, 0.01, 1.83], ["B", 0.01, 1.84, 1.83], ["B", -0.01, -1.84, 1.83], ["B", -1.84, 1.84, -0.02], ["B", 1.83, -1.84, -0.02], ["B", -1.84, -1.84, 0.01], ["B", 1.84, 1.84, 0.01], ["B", -1.83, 0.01, -1.84], ["B", 1.83, -0.01, -1.84], ["B", 0.01, -1.84, -1.84], ["B", -0.01, 1.84, -1.84]], "-1": [["N", 1.07, 1.05, 1.05], ["N", -1.07, -1.05, 1.05], ["N", 1.07, -1.05, -1.05], ["N", -1.07, 1.05, -1.05], ["B", 0.03, -1.82, -1.82], ["B", -0.03, 1.82, -1.82], ["B", 0.03, 1.82, 1.82], ["B", -0.03, -1.82, 1.82], ["B", 1.83, -0.03, -1.83], ["B", -1.83, 0.03, -1.83], ["B", -1.83, -1.83, 0.03], ["B", 1.83, -1.83, -0.03], ["B", 1.83, 1.83, 0.03], ["B", -1.83, 1.83, -0.03], ["B", -1.83, -0.03, 1.84], ["B", 1.83, 0.03, 1.84]], "-2": [["N", 1.07, -1.07, -1.05], ["N", -1.07, 1.07, -1.05], ["N", 1.06, 1.06, 1.08], ["N", -1.06, -1.06, 1.08], ["B", 1.82, -0.03, -1.8], ["B", 0.03, -1.82, -1.8], ["B", -1.82, 0.03, -1.8], ["B", -0.03, 1.82, -1.8], ["B", -1.81, -1.81, 0.05], ["B", 1.81, 1.81, 0.05], ["B", -1.82, 1.82, -0.02], ["B", 1.82, -1.82, -0.02], ["B", -1.81, -0.03, 1.83], ["B", 1.81, 0.03, 1.83], ["B", 0.03, 1.81, 1.83], ["B", -0.03, -1.81, 1.83]]}}}, "notes": {"on all the methods": ["Charges from +3 to −3 were calculated, in a supercell of 128 atoms whose images lie 10.2 Å apart. There, at one mean-value k-point, away from Γ, VASP relaxed 60 defect structures with PBEsol, and then, with r²SCAN, the best at each charge that the defect held. A relaxation stops, often at its first step in the second functional, once it is predicted to gain under 4 meV more in the first or 8 meV in the second (16 after its first step), and that gain is counted. One that runs out of steps may have up to 50 meV left. The size correction (after Kumagai and Oba) uses a static permittivity of 6.9. Of the structures in PBEsol, 28 began from random distortions, at charges of +2, +1, 0, −1 and −2. Where PBEsol left other forms near the best there, the lowest few were relaxed in r²SCAN too. That stage found no clearly lower state that is counted.", "Only the nearest neighbours are listed, so longer bonds may be left out.", "Every value leaves out spin–orbit coupling, which in r²SCAN hardly changes the host's gap.", "The host was relaxed with its symmetry kept. On a coarser k-mesh that both codes took, VASP's gap with the supercell's PAW files differs from our DFT code's in HSE06 by −0.008 eV (−0.1%), and in DD-RSH-CAM by −0.005 eV (−0.1%).", "DD-RSH-CAM's share of exact exchange comes from the electronic permittivity in r²SCAN, and wasn't made self-consistent. Fitted to the screening in the random-phase approximation on r²SCAN's bands, its inverse range is 1.65 Å⁻¹.", "The search can still miss a lower structure. In 91 settled defects of a random sample, twelve further random starting structures at each charge that they held lowered the least energy at some Fermi level by over 0.1 eV in 11, in r²SCAN's first supercell. The median of those falls was 0.4 eV (17% of the gap), and the largest 1.9 eV. Counting unstable charges too, 27 of 424 states fell by over 0.1 eV. This record's values include no such further random structures.", "To scale any error here, 0.1 eV is 1.7% of this crystal's gap in HSE06. The tests and other runs of ours that the methods' notes cite mostly used earlier builds of the programs."], "on r²SCAN": ["Aligned by the mean electrostatic potential, HSE06's valence-band top lies 0.70 eV below r²SCAN's, and its conduction-band bottom 0.11 eV above r²SCAN's, whose gap is 4.98 eV with the supercell's settings. Unless it is said below, a deep level stays put while those edges move, so its depth changes by that edge's shift.", "With r²SCAN, VASP also relaxed the states that are stable or nearly so in a larger supercell, of 280 atoms whose images lie 13.0 Å apart, and corrected them likewise. That changed their energies by −0.07 eV at +1, −0.16 eV at 0, −0.25 eV at −1 and −0.38 eV at −2. One more state was run in that cell, but at a charge of +2, not every run there finished and came to rest, so its energy is less sure. The results include those changes, while the structures and the relaxation that follows a capture are the first cell's. Any other charge takes the change of the nearest one that was repeated. Counting from the valence-band top, the first cell alone gave (+1/0) at 2.35 eV; (0/−1) at 3.67 eV. A still larger cell might move (−1/−2) and the formation energy by up to as much again, either way.", "At a charge of −1, with four unpaired electrons and 88% of the atoms' spin on one Fe, it has 4 N at 1.83 Å, where B had 4 N at 1.56 Å. At a charge of −2, with three unpaired electrons and 88% of the atoms' spin on one Fe, it has 4 N at 1.84 Å, where B had 4 N at 1.56 Å. At a charge of 0, with five unpaired electrons and 82% of the atoms' spin on one Fe, it has 4 N at 1.80 Å, where B had 4 N at 1.56 Å. At a charge of +1, it has 4 N at 1.74 Å, where B had 4 N at 1.56 Å.", "At a charge of −1 the defect can capture a hole from the valence-band top, which frees 3.57 eV. The atoms then move, by 0.4 amu^½ Å in mass-weighted distance, and give 0.40 eV to phonons, so the emission peaks at 3.18 eV. Of that relaxation, 0.18 eV is the correction for the cell's size, mostly for the ions' polarisation beyond it. The motion and its forces are only those within the cell. By the forces that set off that motion, the phonons' mean energy is 138 meV, and so the Huang–Rhys factor is 2.9. That makes the band 0.55 eV wide at half its height in the cold, and 0.55 eV at 300 K. The two states' parabolas cross 6.3 eV up, which is the classical barrier to capture without light. Any error in HSE06's gap passes into these energies. Stiff modes rule the phonons' mean energy, so the Huang–Rhys factor is a lower bound. This isn't the light of a transition within Fe's own d or f shells, which wasn't calculated. In our tests of an earlier version of this method in GaN, emission peaks were 0.15 to 0.9 eV too low, or 4 to 26% of its gap.", "At a charge of +3 at least one starting structure didn't settle, or moved atoms too far out for this cell, and is left out. Where Fe has a partly filled d or f shell, its levels are less sure, since r²SCAN misplaces such a shell. The spin isn't settled, since in the first supercell, with one unpaired electron the charge of 0 lies only about 0.13 eV higher than with five. That near the conduction-band bottom, and at so high a charge, (−1/−2) may not lie in the gap at all, given the error of the correction for the cell's size.", "With the Fermi level at the valence-band top, the formation energy is 22.37 eV at a charge of −3. By these runs that charge is never stable, and in a larger cell the defect may not keep it.", "N₂ is taken as no richer than at 1000 K and 1 bar, and all else is at 0 K.", "The level (−1/−2) lies inside r²SCAN's own conduction band, and would leave the gap if it moved with that edge to HSE06's. HSE06 often makes so wide a gap too narrow, by a few tenths of an eV or, in the widest, by over 2 eV, so levels may lie further from one edge or both than is given, and one just inside the true gap may be missed. The edges' error also passes into the formation energies of charged states, and of those with a shallow or localised carrier.", "The chemical potentials rest on energies at 0 K in r²SCAN, by our DFT code, of the elements, the host and any competing phases, each relaxed within its symmetry and searched for lower magnetic states in small cells. Those phases were picked from lists of known and predicted crystals by earlier calculations and learned potentials' estimates, so one may have been missed. Unmeasured cells that seem to be only the host with a little of the guest weren't counted."], "on HSE06": ["Our DFT code then relaxed the perfect cell and eight of the defect's structures in HSE06, on the same lattice. The perfect cell's atoms hardly moved. The valence-band top is the perfect cell's highest level, moved by HSE06's step from its k-point to the true top, and the gap of 5.8 eV is HSE06's by our DFT code.", "At each structure's end our DFT code searched for a lower electronic state, with the net spin free. The atoms were held in that search, so it can miss a state that is lower only once they have moved. For the states that count it found none more than 0.03 eV lower.", "At a charge of +2 the defect was also relaxed from the structure and spin that it has in DD-RSH-CAM, which gave no clearly lower state that it holds tightly.", "With r²SCAN, VASP also relaxed the states that are stable or nearly so in a larger supercell, of 280 atoms whose images lie 13.0 Å apart, and corrected them likewise. That changed their energies by −0.07 eV at +1, −0.16 eV at 0, −0.25 eV at −1 and −0.38 eV at −2. One more state was run in that cell, but at a charge of +2, not every run there finished and came to rest, so its energy is less sure. HSE06 wasn't run in that cell, and its energies at those charges are given the same changes. A still larger cell might move a level by up to as much again, either way. Any other charge takes the change of the nearest one that was repeated.", "As the Fermi level rises through the gap, the defect's charge goes from +1 to 0, then −1. (+1/0) lies 1.46 eV above the valence-band top and 4.33 eV below the conduction-band bottom. (0/−1) lies 3.23 eV above the valence-band top and 2.56 eV below the conduction-band bottom.", "Counting from the valence-band top, the study from r²SCAN's energies, in the same gap, has (+1/0) at 2.25 eV; (0/−1) at 3.57 eV; (−1/−2) at 5.75 eV.", "At a charge of −1, with four unpaired electrons and 80% of the atoms' spin on one Fe, it has 4 N at 1.82 Å, where B had 4 N at 1.56 Å. At a charge of 0, with five unpaired electrons and 76% of the atoms' spin on one Fe, it has 4 N at 1.80 Å, where B had 4 N at 1.56 Å. At a charge of +1, it has 4 N at 1.73 Å, where B had 4 N at 1.56 Å.", "In HSE06 some of the charge is in a band at a charge of −3, so that state is left out.", "The defect's own relaxation in HSE06 gained 0.03 eV at +2, 0.02 eV at +1, 0.01 eV at 0, 0.01 eV at −1 and 0.01 eV at −2.", "At a charge of −1 the defect can capture a hole from the valence-band top, which frees 3.23 eV. The atoms then move, by 0.3 amu^½ Å in mass-weighted distance, and give 0.39 eV to phonons, so the emission peaks at 2.84 eV. Of that relaxation, 0.18 eV is the correction for the cell's size, mostly for the ions' polarisation beyond it. The motion and its forces are only those within the cell. By the forces that set off that motion, the phonons' mean energy is 145 meV, and so the Huang–Rhys factor is 2.7. That makes the band 0.56 eV wide at half its height in the cold, and 0.56 eV at 300 K. The two states' parabolas cross 5.2 eV up, which is the classical barrier to capture without light. Any error in HSE06's gap passes into these energies. Stiff modes rule the phonons' mean energy, so the Huang–Rhys factor is a lower bound. This isn't the light of a transition within Fe's own d or f shells, which wasn't calculated. This hybrid's light, as it's calculated here, wasn't checked against measurement.", "At a charge of +3 at least one starting structure didn't settle, or moved atoms too far out for this cell, and is left out. Where Fe has a partly filled d or f shell, its levels are less sure, since its starting structures and spins come from semilocal functionals, and a hybrid too can misplace such a shell.", "HSE06 often makes so wide a gap too narrow, by a few tenths of an eV or, in the widest, by over 2 eV, so levels may lie further from one edge or both than is given, and one just inside the true gap may be missed."], "on DD-RSH-CAM": ["Our DFT code then relaxed the perfect cell and seven of the defect's structures in DD-RSH-CAM, on the same lattice. The perfect cell's atoms hardly moved. The valence-band top is the perfect cell's highest level, moved by DD-RSH-CAM's step from its k-point to the true top, and the gap of 6.5 eV is DD-RSH-CAM's by our DFT code. DD-RSH-CAM's share of exact exchange falls from 100% at short range to 22% at long range, which is the inverse of the crystal's electronic permittivity, and is half way between at 0.3 Å.", "At each structure's end our DFT code searched for a lower electronic state, with the net spin free. The atoms were held in that search, so it can miss a state that is lower only once they have moved. At a charge of +2 the state that counts is that search's, with three unpaired electrons, and lies 0.41 eV below the state with one unpaired electron from which the search began, which is part of its gain on relaxing.", "With r²SCAN, VASP also relaxed the states that are stable or nearly so in a larger supercell, of 280 atoms whose images lie 13.0 Å apart, and corrected them likewise. That changed their energies by −0.07 eV at +1, −0.16 eV at 0, −0.25 eV at −1 and −0.38 eV at −2. One more state was run in that cell, but at a charge of +2, not every run there finished and came to rest, so its energy is less sure. DD-RSH-CAM wasn't run in that cell, and its energies at those charges are given the same changes. A still larger cell might move a level by up to as much again, either way. Any other charge takes the change of the nearest one that was repeated.", "As the Fermi level rises through the gap, the defect's charge goes from +2 to +1, then 0, then −1. (+2/+1) lies 0.04 eV above the valence-band top and 6.50 eV below the conduction-band bottom. (+1/0) lies 0.19 eV above the valence-band top and 6.35 eV below the conduction-band bottom. (0/−1) lies 4.01 eV above the valence-band top and 2.53 eV below the conduction-band bottom.", "Counting from the valence-band top, the study from r²SCAN's energies, in HSE06's gap of 5.8 eV, has (+1/0) at 2.25 eV; (0/−1) at 3.57 eV; (−1/−2) at 5.75 eV. That puts (+1/0) 3.54 eV, (0/−1) 2.22 eV and (−1/−2) 0.04 eV below HSE06's conduction-band bottom.", "At a charge of −1, with four unpaired electrons and 85% of the atoms' spin on one Fe, it has 4 N at 1.83 Å, where B had 4 N at 1.56 Å. At a charge of 0, with five unpaired electrons and 81% of the atoms' spin on one Fe, it has 4 N at 1.81 Å, where B had 4 N at 1.56 Å. At a charge of +1, it has 4 N at 1.72 Å, where B had 4 N at 1.56 Å. At a charge of +2, with three unpaired electrons and 78% of the atoms' spin on one Fe, it has 4 N at 1.79 Å, where B had 4 N at 1.56 Å.", "In DD-RSH-CAM some of the charge is in a band at a charge of −3, so that state is left out.", "The defect's own relaxation in DD-RSH-CAM gained 0.46 eV at +2, 0.04 eV at +1, 0.03 eV at 0, 0.02 eV at −1 and 0.02 eV at −2.", "At a charge of −1 the defect can capture a hole from the valence-band top, which frees 4.01 eV. The atoms then move, by 0.4 amu^½ Å in mass-weighted distance, and give 0.44 eV to phonons, so the emission peaks at 3.57 eV. Of that relaxation, 0.18 eV is the correction for the cell's size, mostly for the ions' polarisation beyond it. The motion and its forces are only those within the cell. By the forces that set off that motion, the phonons' mean energy is 145 meV, and so the Huang–Rhys factor is 3.0. That makes the band 0.59 eV wide at half its height in the cold, and 0.60 eV at 300 K. The two states' parabolas cross 7.2 eV up, which is the classical barrier to capture without light. Any error in DD-RSH-CAM's gap passes into these energies. Stiff modes rule the phonons' mean energy, so the Huang–Rhys factor is a lower bound. This isn't the light of a transition within Fe's own d or f shells, which wasn't calculated. This hybrid's light, as it's calculated here, wasn't checked against measurement.", "At a charge of +3 at least one starting structure didn't settle, or moved atoms too far out for this cell, and is left out. Where Fe has a partly filled d or f shell, its levels are less sure, since its starting structures and spins come from semilocal functionals, and a hybrid too can misplace such a shell. That near the valence-band top, and at so high a charge, (+2/+1) may not lie in the gap at all, given the error of the correction for the cell's size.", "The charge +1 is stable by only 0.07 eV, which is within this method's error, so it may not be stable at all."]}, "run_times": ["HSE06 single point, with a search for lower states, in our DFT code, 2 runs (128 atoms): 197 to 513 s each on 8 vCPUs (AMD EPYC, Intel Xeon).", "HSE06 relaxation, with a search for lower states, in our DFT code, 9 runs (128 atoms): 89 to 4,159 s each on 8 vCPUs (AMD EPYC, Intel Xeon).", "HSE06 band edges of the host in our DFT code (2 atoms): 5 s on 16 vCPUs (AMD EPYC).", "DD-RSH-CAM single point, with a search for lower states, in our DFT code, 2 runs (128 atoms): 286 to 828 s each on 8 vCPUs (Intel Xeon).", "DD-RSH-CAM relaxation, with a search for lower states, in our DFT code, 8 runs (128 atoms): 183 to 7,267 s each on 8 vCPUs (AMD EPYC, Intel Xeon).", "DD-RSH-CAM band edges of the host in our DFT code (2 atoms): 8 s on 16 vCPUs (AMD EPYC).", "HSE06 single point of a reference in our DFT code, 2 runs (1 to 12 atoms): 19 to 76 s each on 8 vCPUs (AMD EPYC).", "r²SCAN single point, with a search for lower states, in our DFT code, 5 runs (128 atoms): 138 to 222 s each on 8 vCPUs (AMD EPYC, Intel Xeon).", "r²SCAN single point of a reference in our DFT code, 2 runs (1 to 12 atoms): 3 to 4 s each on 8 vCPUs (AMD EPYC)."]}